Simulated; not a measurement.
{"formula": "VRh3", "space_group": "Pm-3m", "property": "vacancy", "of": {"defect": "Rh vacancy", "charge": 0}, "method": {"name": "r²SCAN supercell, relaxed in a fixed cell", "program": "dft", "known_error": "In 25 pure metals the vacancy's energy was 0.3 eV from the measured one on average and up to 1.1 eV off; no alloy or metallic compound was checked, and of magnetic compounds only two oxides, whose O vacancies were 0.3 and 0.9 eV too high."}, "notes": ["It is in a supercell of 64 atoms that repeats every 10.7 Å.", "In the compound the chemical potential of Rh is at most its element's, and wherever it is lower, the vacancy costs less by as much.", "The remaining notes are on the crystal's structure and ground state.", "A real form can lie above another if it is made at high pressure or temperature. DFT can also misrank two forms, as r²SCAN puts rutile above anatase, and hcp Co above bcc."], "caution": "The crystal's structure or ground state is in some doubt; see the notes after the results.", "values": {"formation_energy_with_its_atom_put_in_its_element_eV": 2.85, "the_same_with_no_atom_moved_eV": 2.95, "element_as": "fcc Rh (space group Fm-3m)", "change_of_net_moment_muB": 0.0}, "structure": {"cell": {"a": 3.774}, "sites": [["V", "1a", 0, 0, 0], ["Rh", "3c", 0, 0.5, 0.5]], "relaxed_in": "r²SCAN", "starting_structure": "a measured one from the Crystallography Open Database"}, "ground_state": {"method": "r²SCAN", "program": "dft", "energy_above_hull_meV_per_atom": 9, "magnetic_order": "none"}, "notes_on_the_results": {"notes": ["Relaxing moves the nearest atoms: 4 V by 0.07 Å inwards on average; 8 Rh by 0.03 Å inwards on average.", "A learned potential (PET-OMat) gave DFT its first guess, and found no other low minimum by pushing the atoms around this vacancy.", "The remaining notes are on the crystal's structure and ground state.", "The crystal lies 9 meV per atom above another structure of this formula, one from the Materials Project in space group P6_3/mmc."]}, "run_times": {"this_property": ["The learned potential PET-OMat, relaxations of a supercell with a vacancy (63 atoms, 1 defect position): 22 s on 16 vCPUs (AMD EPYC).", "r²SCAN relaxation in a fixed cell, 2 runs (16 k-points, 4 steps): 21 s (64 atoms) and 27 s (63 atoms) on 16 vCPUs (AMD EPYC).", "r²SCAN single point, 3 runs (63 atoms): from 39 s (16 k-points, spin-polarised) to 77 s (6×6×6 k-mesh) on 16 vCPUs (AMD EPYC), summing to 2.6 min.", "r²SCAN single point, 3 runs: from 5 s (4 atoms, 256 k-points) to 45 s (63 atoms, 16 k-points) on 4 vCPUs (AMD EPYC), summing to 60 s.", "Together these used 65 vCPU-minutes.", "Its runs, timed or not, include those on the perfect crystal, but not any shared ones behind its element's energy."]}}